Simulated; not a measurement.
{"material": "amorphous Si₅₃Y₂₄Zr₂₃ oxynitride with 30% N", "nominal_atomic_percent": {"N": 18.61, "O": 43.43, "Si": 20.12, "Y": 9.11, "Zr": 8.73}, "how_its_cells_were_made": "The learned potential PET-MAD-S 1.6 cooled 6 melts of about 101 atoms (starting temperature 3900 to 4400 K) at 85 to 96 K/ps, with its pressure corrected to DFT's, to 45% of their starting temperature, and then to 300 K in a few ps. VASP, in r²SCAN+rVV10 without spin, then relaxed each glass's atoms and volume at 0 K. Springs kept the hot anions from pairing. So fast a quench leaves more disorder than a real glass has, and the composition may really crystallise or unmix.", "cell": "Number 6 of 6. One cell's values scatter about the glass's.", "atoms_in_the_cell": {"N": 19, "O": 45, "Si": 21, "Y": 9, "Zr": 9}, "structure": {"method": "A learned potential's quench, last relaxed in r²SCAN+rVV10 by our DFT code.", "cubic_cell_side_angstrom": 11.023, "positions_angstrom": {"N": [[0.6, 9.79, 1.83], [4.76, 8.25, 5.01], [5.62, 3.84, 7.92], [7.4, 10.33, 8.52], [5.73, 1.42, 9.54], [0.61, 3.17, 1.85], [2.93, 1.86, 2.65], [8.1, 7.71, 7.28], [7.2, 10.33, 0.05], [1.91, 6.53, 4.95], [8.83, 2.84, 8.71], [10.81, 1.86, 6.81], [6.86, 2.08, 5.93], [7.38, 5.03, 5.62], [1.07, 2.9, 4.72], [9.54, 10.4, 3.87], [9.25, 4.19, 2.14], [4.24, 6.35, 7.11], [9.04, 5.66, 8.71]], "O": [[9.33, 1.97, 4.49], [4.23, 6.85, 2.61], [1.52, 10.32, 8.45], [0.76, 8.8, 4.24], [5.52, 0.24, 4.19], [7.51, 1.52, 2.78], [9.53, 1.85, 0.66], [8.55, 6.47, 1.02], [6.75, 7.43, 3.27], [2.71, 4.57, 2.26], [2.6, 2.9, 0.05], [5.01, 3.22, 0.94], [8.0, 8.04, 9.99], [7.27, 9.86, 2.75], [0.16, 1.3, 9.36], [1.71, 5.36, 7.35], [2.81, 8.83, 0.62], [7.48, 9.82, 5.76], [2.95, 1.04, 5.38], [10.23, 4.25, 10.7], [10.86, 7.21, 10.89], [7.67, 4.34, 10.76], [9.77, 10.02, 10.29], [4.01, 4.97, 9.58], [10.11, 7.0, 5.15], [4.38, 10.76, 1.15], [5.63, 8.82, 7.43], [4.75, 9.88, 9.79], [1.95, 0.19, 10.77], [6.31, 6.33, 8.95], [5.13, 5.59, 4.41], [5.47, 3.21, 3.72], [0.12, 6.68, 2.35], [9.28, 8.54, 1.79], [3.17, 8.95, 6.89], [10.01, 4.24, 5.29], [5.34, 8.2, 0.65], [0.62, 8.37, 6.78], [6.73, 5.0, 2.12], [0.38, 3.7, 8.52], [1.1, 0.39, 3.68], [1.7, 7.81, 9.01], [3.41, 4.21, 5.82], [3.15, 9.75, 3.27], [2.79, 1.75, 8.67]], "Si": [[4.52, 7.96, 6.64], [2.23, 3.11, 1.61], [0.09, 10.12, 3.45], [7.84, 6.92, 8.78], [2.04, 1.66, 4.15], [1.67, 0.76, 9.29], [0.62, 7.59, 5.35], [2.8, 5.69, 6.21], [10.52, 2.6, 5.37], [6.12, 10.83, 9.76], [10.2, 3.22, 1.06], [4.32, 9.36, 0.26], [8.04, 4.94, 1.22], [10.04, 7.2, 1.26], [5.26, 7.13, 3.87], [8.27, 9.7, 9.88], [1.8, 8.85, 7.79], [8.9, 4.23, 9.67], [10.44, 2.37, 8.35], [7.21, 9.16, 7.23], [5.06, 5.42, 8.41]], "Y": [[8.98, 0.02, 1.53], [0.4, 4.74, 3.45], [0.64, 5.71, 9.28], [0.74, 9.22, 10.58], [7.93, 3.57, 3.85], [2.21, 7.78, 2.66], [1.91, 2.98, 6.98], [5.42, 1.4, 2.24], [8.49, 8.49, 4.27]], "Zr": [[4.05, 10.3, 4.89], [7.13, 8.44, 1.4], [7.7, 0.55, 4.57], [2.32, 10.98, 1.75], [8.97, 5.68, 6.44], [4.32, 2.95, 10.04], [6.94, 2.23, 7.97], [5.57, 3.96, 5.74], [4.76, 4.68, 2.5]]}}, "density": {"method": "The volume that VASP's r²SCAN+rVV10 gave after the learned potential's quench.", "known_error": "It was 4% from the measured density (root mean square) in 45 oxide glasses and dense films.", "g_per_cm3": 3.96}, "thermal_conductivity": {"method": "Calculated by the harmonic theory of Allen and Feldman, in r²SCAN+rVV10 without spin, by our plane-wave PAW DFT code. That relaxed the cell's atoms again at its volume, to 0.003 eV/Å, and found its force constants by perturbation theory, at 500 eV and Γ. They were interpolated to 4×4×4 wavevectors, with the long-ranged forces of the Born charges. A mode's diffusivity sums its couplings to the others by the heat flux, and we gave that sum's delta function a Gaussian's standard deviation of 1.3 meV, which is four spacings of the lower half of the modes. The modes have Bose–Einstein statistics, and the structure is frozen at every temperature. Anharmonicity, the long free paths of sound waves, any electrons' heat and a film's interfaces are left out.", "known_error": "It usually reads low, and it failed its check on films. For about 55 bulk oxide glasses at room temperature, it gave a median 0.8 of the measured value, and 0.65 to 1.1 for eight in ten. About a quarter of those were measured as diffusivities, which we multiplied by our own heat capacities. For 19 oxide and nitride films the median was 0.8 too, but that range was 0.5 to 1.6, and it predicted the changes between one laboratory's films no better than assuming none. In–Zn and In–Ga–Zn oxides read 0.45 to 0.75, and no oxide of Hf or Zr could be checked. Other temperatures are nearly unchecked, and the cold values can be much lower still, as Si₃N₄'s was at 100 K.", "at_300_k_w_per_m_k": 0.811, "along_x_y_and_z_at_300_k_w_per_m_k": [0.807, 0.804, 0.822], "by_temperature_w_per_m_k": {"100 K": 0.394, "150 K": 0.554, "200 K": 0.667, "250 K": 0.75, "300 K": 0.811, "400 K": 0.893, "500 K": 0.942, "600 K": 0.974}}, "dielectric_response": {"method": "Perturbation theory in r²SCAN+rVV10 by our DFT code, on a shifted 2×2×2 mesh, with the ions' part from the harmonic modes at Γ. One soft mode can dominate that part in a cell.", "known_error": "These weren't themselves checked against measurements. In 356 oxide cells both constants were a median 2% above those of a method in VASP, whose static constant erred by about 25% against measured oxides. That one was 1.6 to 1.8 times too high for five of nine films with much La or Zr, and only 0.4 to 0.6 of the four highest measured constants, those of Nb₂O₅, SrTa₂O₆, LaLuO₃ and a bismuth borate.", "electronic_dielectric_constant": 3.8, "static_dielectric_constant": 12.6, "mean_born_charges_e": {"N": -2.53, "O": -2.14, "Si": 3.32, "Y": 3.69, "Zr": 4.59}}, "run_times": ["r²SCAN+rVV10 relaxation, perturbation theory with a field and Allen–Feldman sums in our DFT code (103 atoms): 561 s on 16 vCPUs (AMD EPYC)."]}